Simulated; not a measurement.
{"formula": "Sr6Y2Ga4O15", "space_group": "C2", "property": "point defect", "of": {"defect": "Mn on Ga's site", "site": ["Ga", "4c", 0.0124, 0.51, 0.2348]}, "method": {"name": "r²SCAN supercell at one k-point, searched from several starting structures in PBEsol, corrected for its size, and set against HSE06's band edges", "program": "VASP 6.6.1, with our DFT code for the band edges and the permittivity, and pydefect 0.10.1 for the correction", "known_error": "Twenty-nine levels of Ti to Cu, nearly all in tetrahedral semiconductors, were 0.2 eV from measured ones on average, but both in gaps of over 3.5 eV were 0.8 too high; formation energies were 0.5 eV off for Schottky and Frenkel pairs, nearly all in halides, and a like calculation of neutral oxygen vacancies was 0.8 eV off."}, "notes": ["The remaining notes are on the crystal's structure and ground state.", "The gap in r²SCAN is typically 20 to 30% too narrow, by our tests."], "caution": "Some of these results are doubtful; see the notes after them.", "values": {"host_band_gap_eV": 5.23, "stable_charges": [2, 1, 0, -1, -3, -4], "further_charges_may_be_stable": true, "transition_levels": [{"charges": "+2/+1", "above_valence_band_eV": 2.3, "below_conduction_band_eV": 2.93}, {"charges": "+1/0", "above_valence_band_eV": 2.6, "below_conduction_band_eV": 2.64}, {"charges": "0/-1", "above_valence_band_eV": 3.41, "below_conduction_band_eV": 1.82}, {"charges": "-1/-3", "above_valence_band_eV": 4.56, "below_conduction_band_eV": 0.68}, {"charges": "-3/-4", "above_valence_band_eV": 5.19, "below_conduction_band_eV": 0.05}], "formation_energy_with_fermi_level_at_valence_band_top_eV": {"+2": -3.9, "+1": -1.59, "0": 1.0, "-1": 4.42, "-2": 9.47, "-3": 13.53, "-4": 18.71}, "formation_energy_with_fermi_level_in_mid_gap_eV": 1.0, "growth_for_these_energies": {"favours_the_defect": "most", "chemical_potentials_from_elements_at_0_K_eV": {"Mn": -0.35, "Ga": -0.12}, "in_equilibrium_with": ["solid Y₂O₃ from the Materials Project", "solid Sr₃Ga₄O₉ from the Materials Project", "solid Sr₄Mn₂O₇ (structure by analogy)"]}, "unpaired_electrons": {"+2": 2, "+1": 3, "0": 4, "-1": 5, "-3": 5, "-4": 4}, "capture_of_a_carrier": {"charge_before": 1, "captures": "electron", "zero_phonon_line_eV": 2.64, "relaxation_energy_eV": 1.51, "mean_phonon_energy_meV": 70, "huang_rhys_factor": null, "classical_barrier_to_nonradiative_capture_eV": 0.21, "emission_peak_if_radiative_eV": 1.13, "emission_width_at_300_K_eV": 0.82}}, "structure": {"cell": {"a": 17.705, "b": 5.808, "c": 7.825, "beta": 90.61}, "sites": [["Sr", "2a", 0, 0, 0], ["Sr", "2b", 0, 0.9406, 0.5], ["Sr", "4c", 0.1581, 0.5839, 0.97], ["Sr", "4c", 0.1764, 0.562, 0.503], ["Y", "4c", 0.1569, 0.0553, 0.2458], ["Ga", "4c", 0.0124, 0.51, 0.2348], ["Ga", "4c", 0.1898, 0.0695, 0.7585], ["O", "2a", 0, 0.5402, 0], ["O", "4c", 0.0404, 0.2116, 0.2696], ["O", "4c", 0.0738, 0.6372, 0.6862], ["O", "4c", 0.0919, 0.718, 0.2659], ["O", "4c", 0.1356, 0.0378, 0.9558], ["O", "4c", 0.1631, 0.0563, 0.5302], ["O", "4c", 0.2331, 0.3515, 0.2222], ["O", "4c", 0.2378, 0.3517, 0.7705]], "relaxed_in": "r²SCAN", "starting_structure": "a guess, made by putting other elements into another crystal's structure, and relaxing or resizing it with learned potentials"}, "ground_state": {"method": "r²SCAN", "program": "our DFT code", "energy_above_hull_meV_per_atom": 0, "magnetic_order": "none"}, "notes_on_the_results": {"notes": ["Charges from +4 to −4 were calculated, in a supercell of 81 atoms whose images lie 9.7 Å apart. There, at one mean-value k-point, away from Γ, VASP relaxed 57 defect structures with PBEsol, and then, with r²SCAN, the best at each charge that the defect held. A relaxation stops, often at its first step in the second functional, once it is predicted to gain under 4 meV more in the first or 8 meV in the second, and that gain is counted. One that runs out of steps may have up to 50 meV left. The size correction (after Kumagai and Oba) uses a static permittivity of 14 to 26 by axis. Of two sites it is on the one that is lowest at a charge of +4, by 0.50 eV in PBEsol. Its other charges were started only there, and on another site its levels may differ.", "Aligned by the mean electrostatic potential, HSE06's valence-band top lies 0.77 eV below r²SCAN's, and its conduction-band bottom 0.23 eV above r²SCAN's, whose gap is 4.23 eV with the supercell's settings. Unless it is said below, a deep level stays put while those edges move, so its depth changes by that edge's shift.", "The level (−1/−3) takes more than one electron at once (negative U), and there the charge −2 lies 0.49 eV higher.", "At a charge of +3, with one unpaired electron and 71% of the atoms' spin on one Mn, it has 4 O at 1.64 to 1.70 Å, where Ga had 4 O at 1.81 to 1.87 Å. At a charge of +2, with two unpaired electrons and 88% of the atoms' spin on one Mn, it has 4 O at 1.65 to 1.72 Å, where Ga had 4 O at 1.81 to 1.87 Å. At a charge of +1, with three unpaired electrons and 91% of the atoms' spin on one Mn, it has 4 O at 1.73 to 1.82 Å, where Ga had 4 O at 1.81 to 1.87 Å. At a charge of 0, with four unpaired electrons and 92% of the atoms' spin on one Mn, it has 4 O at 1.82 to 1.92 Å, where Ga had 4 O at 1.81 to 1.87 Å. At a charge of −1, with five unpaired electrons and 92% of the atoms' spin on one Mn, it has 4 O at 1.93 to 2.08 Å, where Ga had 4 O at 1.81 to 1.87 Å, and lies 0.3 Å off the site.", "At a charge of +1 the defect can capture an electron from the conduction-band bottom, which frees 2.64 eV. The atoms then move, by 7.5 amu^½ Å in mass-weighted distance, and give 1.51 eV to phonons, so the emission peaks at 1.13 eV. Of that relaxation, 0.44 eV is the correction for the cell's size, mostly for the ions' polarisation beyond it. The motion and its forces are only those within the cell. By the forces that set off that motion, the phonons' mean energy is 70 meV, and so the Huang–Rhys factor is 22. That makes the band 0.76 eV wide at half its height in the cold, and 0.82 eV at 300 K. The two states' parabolas cross 0.21 eV up, which is the classical barrier to capture without light. Any error in HSE06's gap passes into these energies. Stiff modes rule the phonons' mean energy, and far softer ones the atoms' motion, so that Huang–Rhys factor can't be trusted. This isn't the light of a transition within Mn's own d or f shells, which wasn't calculated. The electron is taken from its band's edge, though by this method it first traps itself in this crystal, by 0.46 eV, which would lower the zero-phonon line by as much. In our tests in GaN, this method's emission peaks were 0.15 to 0.9 eV too low.", "At a charge of −4 at least one starting structure didn't settle, or rearranged the whole cell, and is left out. Where Mn has a partly filled d or f shell, its levels are less sure, since r²SCAN misplaces such a shell. At a charge of +4 a state with two unpaired electrons lay lowest in PBEsol, but had some of its charge in a band. So the one that was kept, with no unpaired electrons, may be an excited state, and that charge more stable than it seems. That near the conduction-band bottom, and at so high a charge, (−3/−4) may not lie in the gap at all, given the error of the correction for the cell's size.", "At a charge of +3, but for the move of the valence-band top to HSE06's, holes are bound hardly more deeply than in the perfect crystal, if at all, and may lie on the host. So that charge isn't counted. Whether a charge more positive than +2 is stable isn't known, since that turns on an energy that this method can't give.", "These numbers aren't settled, and are only for information. With the Fermi level at the valence-band top, the formation energy came out at −4.15 eV at a charge of +4 and −4.30 eV at +3. Counted from the valence-band top, the runs put the level (+3/+2) at 0.41 eV.", "O₂ is taken as no richer than at 1000 K and 1 bar, and all else is at 0 K. Elemental Mn is taken as antiferromagnetic, body-centred cubic δ-Mn. That came out below α-Mn, the real form at room temperature, in the collinear magnetic orders that we calculated. With the Fermi level less than 1.95 eV above the valence-band top, or less than 0.82 eV below the conduction-band bottom, its energy is below zero, so it would form until it had pushed the Fermi level back.", "The level (−3/−4) lies inside r²SCAN's own conduction band, and would leave the gap if it moved with that edge to HSE06's. By this method, the last electron at a charge of −4 is bound hardly more deeply, if at all, than one that traps itself in the perfect crystal, which gains 0.46 eV with its self-interaction avoided. So it may belong or pass to the host, and that charge may not be stable. Its structure at a charge of −3 and −4 isn't described here, and may differ by bonds that are broken or made. Only the nearest neighbours are listed, so longer bonds may be left out. HSE06 often makes so wide a gap too narrow, by a few tenths of an eV or, in the widest, by over 2 eV, so levels may lie further from one edge or both than is given, and one just inside the true gap may be missed. The edges' error also passes into the formation energies of charged states, and of those with a shallow or localised carrier."]}, "run_times": {"this_property": ["Our DFT code, r²SCAN single point (27 atoms, 24 k-points): 29 s on 4 vCPUs (AMD EPYC).", "Our DFT code, HSE06 single point with band energies (27 atoms, 15 k-points, bands at 2 k-points): 1.8 min on 16 vCPUs (AMD EPYC).", "Our DFT code, r²SCAN single point with band energies (27 atoms, 50 k-points, bands at 4 k-points): 13 s on 16 vCPUs (AMD EPYC).", "Our DFT code, r²SCAN DFPT Γ-point phonons, permittivity and Born charges with their ground state (27 atoms, 24 k-points, further k-points of its own for the field's response): 2.1 min on 16 vCPUs (AMD EPYC).", "pydefect, finite-size charge corrections, 58 runs: 1 to 5 s each on 4 vCPUs, summing to 2.4 min.", "Its runs, timed or not, include those on the perfect crystal, and any on an element, but not those behind its hull of competing phases."]}}